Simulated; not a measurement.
{"film": "amorphous In–Zn oxide (In:Zn = 5:1)", "defect": "one H in an oxygen vacancy", "method": "Plane-wave PAW DFT in VASP 6.6.1, with the potentials In_d, Ga_d_GW, Zn, O and H, at 450 eV, in a periodic amorphous cell of about 72 metal atoms, made self-consistent at the one k-point (¼, ¼, ¼). Each run begins with a rough one in PBEsol, which in a charged cell gives a BRMIX warning, as it starts from neutral atoms. Every run is a single point at a structure that r²SCAN relaxed in our DFT code, in a cell that a learned potential had quenched. A defect's structure is a minimum from a search about one site. It needn't be the lowest there, nor its charge the stable one. The cell has one defect for about 100 O, and a uniform background cancels any charge. Its O are matched to the perfect film's by the least movement, which also names any vacant site, and a distance from the defect is from the nearest of that site and its H. r²SCAN and LAK are meta-GGAs, and HSE06 is a screened hybrid. A shift is a core electron's binding energy, as XPS sees it, less its element's mean in the perfect cell. An initial-state shift has no hole, and is that of the depth of r²SCAN's 1s level, for the metals too. A shift with the hole comes from the cost in total energy of taking an electron from one atom's O 1s, In 3d, Ga 2p or Zn 2p shell and out of the cell, while the valence electrons relax, without spin, and the atoms and the other core electrons are held. That cost less the 1s level's depth is set against its mean over eight O, or two atoms of that metal, drawn at random from the perfect cell, and the difference is added to the initial-state shift. A defect's cell is aligned with the perfect one on the levels of the half of the atoms that lie furthest from the defect. The atoms described are any hydroxyl's O, the nearest metal to any H on metal and, where electrons are trapped, the nearby metal or pair of metals whose spheres gain most s electrons in r²SCAN. Beside an H, those must also match the metals that hold the electrons in our DFT code. If that leaves no O or no metal, the most changed one is added, which is that within 4 Å whose 1s level the defect moves most, up or down. In, Ga and Zn count as bonded to O within 2.65, 2.35 and 2.5 Å, and to H within 2.45, 2.2 and 2.25, and H to O within 1.3.", "film's_making": "The film is modelled by 7 cubic, periodic and stoichiometric cells of 174 atoms, with no surface and no hydrogen of their own. A learned potential cooled each from a melt, at 30 K/ps from 1,900 to 700 K, at no pressure. Most compositions were cooled more slowly, but those like this one then tend to crystallise. 1 more of this film's cells was dropped for beginning to crystallise. r²SCAN relaxed the cells to zero pressure, though a cube keeps a shear stress of about 1 GPa, and aged them: it put a vacancy (neutral, and +2) or a proton at each O, or a hydride beside each metal atom, relaxed, undid that and relaxed again, and kept any form that was over 0.04 eV lower with no O–O or metal–metal bond. A wider search can still find lower ones. A sputtered or ALD film isn't made so, and its structure may differ.", "known_errors": "An initial-state shift can have the wrong sign beside a defect: in our first 450 or so defects, r²SCAN's hole added 0.4 to 1.0 eV at a hydroxyl, and took 0.3 to 1.0 eV from a metal with trapped electrons, 0.2 ± 0.1 from a hydride's metal and 0.1 ± 0.2 from an O beside a vacancy. Beside a charged defect that was alone, with no free carriers, the shifts would be roughly 0.2 eV higher for each positive charge and lower for each negative one, which can be 100% of them, and that isn't added. The few drawn atoms leave the zero of the shifts with a hole unsure by about 0.04 eV, or 8% of a shift of 0.5 eV. In five defects' cells, a cutoff of 600 eV or four k-points moved r²SCAN's shifts by at most 0.01 eV, or 2% of their mean size. Between gases, such shifts were within about 5% of those of PySCF with all electrons, though each metal had only two or three gases. No larger cell was tried, and no second code has repeated a film.", "lab_check": "Against hydroxyls' measured O 1s shifts in eight crystalline hydroxides and oxyhydroxides, r²SCAN's were 14% (0.16 eV) off on average, mostly too small, which passes our bar of 25%. LAK's and HSE06's were 12% off. In amorphous InGaZnO₄, ZnGa₂O₄ and ZnAl₂O₄, seven separations of O 1s from a metal's line, less the same in that metal's own oxide, were 92% (0.23 eV) off in r²SCAN, which misses that bar, though the sources themselves scatter by 0.1 to 0.3 eV. The shifts of metal–metal bonds in GaSe and InSe had the right sign and were 33% too small, but are too few for a test. No shift at a vacancy or a hydride was checked.", "series": "XPS shifts: single H atoms in oxygen vacancies in amorphous In–Zn oxide (In:Zn = 5:1)", "cell": {"name": "cell 6, site 133", "atoms_with_no_defect": "In60 Zn12 O102", "side_Å": 13.24, "film's_density_g/cm³": 6.63}, "charge": "−1", "hydrogen_is": "H on metal", "metals_about_the_vacant_site_in_the_perfect_film": "In3Zn", "atoms_within_4_Å_of_the_defect_or_described_below,_by_their_numbers_in_this_cell,_xyz_in_Å": "the vacant site: -1.78 -2.17 -1.87; H 173: 0.00 0.00 0.00; In 49: -0.61 -3.41 -1.80; Zn 63: -0.26 1.35 1.08; In 31: -2.06 -0.99 -0.27; In 40: 1.05 -1.60 0.78; In 16: 0.89 0.89 -1.72; O 75: -1.37 0.07 -1.98; In 15: -4.11 -2.66 -2.12; O 118: 2.29 -0.58 -0.74; In 30: -0.86 -0.97 -3.86; O 133: 1.42 -0.09 2.08; O 167: -2.10 0.50 1.33; O 73: 0.10 2.55 -0.61; O 170: -1.11 -2.04 1.36; O 148: -0.62 -3.02 -4.33; O 87: -4.11 -1.50 -0.33; O 129: -4.10 -0.84 -3.10; O 157: -3.69 -3.80 -3.76; O 166: -1.13 -5.40 -2.20; Zn 67: -1.68 -0.90 2.82; O 164: 0.63 -3.60 0.09; O 124: 1.15 -0.56 -3.27; O 144: 0.32 2.31 2.66; O 172: 1.46 -3.45 -2.50; O 125: -4.42 -4.36 -0.66; O 154: 2.80 2.34 0.45; Zn 61: -2.85 -5.46 -3.22; In 12: -3.31 1.08 -2.83; O 96: -2.23 0.39 -4.58; In 24: 2.68 1.52 2.40", "about_this_form": ["This form is a minimum in r²SCAN, but not in HSE06. Relaxing it in HSE06 in our DFT code led to another structure, with a move of 0.7 Å. All values here, HSE06's included, are at r²SCAN's structure.", "A wider search in r²SCAN has since found a lower form at this site and charge.", "In r²SCAN this form's highest filled level lies over the conduction edge or within 0.3 eV of it, so in a larger cell the band may take its electrons.", "Its H is bonded as at charge +1, and metals nearby trap the two further electrons. Except in Ga-rich films with no In, such forms nearly always lie over their site's form at +1 in HSE06, even with the Fermi level at the conduction edge."], "atoms": [{"line": "O 1s of atom 118", "is": "the most changed O within 4 Å", "neighbours_(and_how_many_O_each_metal_has)": "In at 2.09 Å (5 O), In at 2.21 Å (5 O), In at 2.25 Å (5 O), In at 2.29 Å (6 O)", "from_the_defect_Å": 2.47, "in_the_perfect_film": "In at 2.05 Å (5 O), In at 2.14 Å (6 O), In at 2.18 Å (6 O)", "moved_from_there_Å": 0.21, "initial-state_shift_in_r²SCAN_eV": 0.22, "of_which_the_change_from_the_perfect_film_eV": 0.58, "shift_with_the_hole_eV": {"r²SCAN": 0.11, "LAK": 0.12, "HSE06": 0.12}}, {"line": "Zn 2p of atom 63", "is": "the nearest metal to an H on metal", "neighbours": "O at 1.94, 2.04, 2.11 and 2.43 Å; H at 1.75 Å; nearest metal In at 3.07 Å", "from_the_defect_Å": 1.75, "in_the_perfect_film": "O at 1.98, 2.02, 2.11, 2.12 and 2.36 Å; nearest metal In at 3.11 Å", "moved_from_there_Å": 0.16, "initial-state_shift_in_r²SCAN_eV": 0.74, "of_which_the_change_from_the_perfect_film_eV": 0.44, "shift_with_the_hole_eV": {"r²SCAN": 0.51, "LAK": 0.54, "HSE06": 0.51}}, {"line": "In 3d of atom 49", "is": "a metal with a share of the trapped electrons", "neighbours": "O at 2.09, 2.19, 2.27 and 2.56 Å; nearest metal In at 3.20 Å", "from_the_defect_Å": 1.71, "in_the_perfect_film": "O at 2.03, 2.07, 2.10, 2.18 and 2.26 Å; nearest metal In at 3.21 Å", "moved_from_there_Å": 0.41, "s_electrons_gained_in_r²SCAN": 0.17, "initial-state_shift_in_r²SCAN_eV": 0.38, "of_which_the_change_from_the_perfect_film_eV": 0.36, "shift_with_the_hole_eV": {"r²SCAN": -0.37, "LAK": -0.34, "HSE06": -0.39}}], "other_atoms_within_4_Å": {"columns": "the atom (and its neighbours), its distance from the defect in Å, its initial-state shift in r²SCAN, and the change in that from the perfect film, in eV", "rows": ["In 31 (4 O and 1 H, was 5 O) 2.01 0.60 0.40", "In 40 (5 O and 1 H, was 6 O) 2.06 0.20 0.28", "In 16 (5 O and 1 H, was 6 O) 2.13 0.47 0.41", "O 75 (In4, was In3Zn) 2.28 0.03 -0.06", "In 15 (5 O, was 6 O) 2.39 0.09 0.34", "In 30 (5 O, was 7 O) 2.49 0.35 0.10", "O 133 (In2Zn2) 2.52 -0.55 -0.15", "O 167 (In2Zn2) 2.54 0.53 0.04", "O 73 (In3Zn) 2.63 0.28 0.13", "O 170 (In3Zn) 2.69 0.31 0.21", "O 148 (In4) 2.85 0.19 0.22", "O 87 (In4) 2.87 0.10 -0.08", "O 129 (In3, was In4) 2.94 -0.51 -0.36", "O 157 (InZn2) 3.14 0.06 0.36", "O 166 (InZn3) 3.31 0.17 0.15", "Zn 67 (4 O) 3.41 0.12 -0.13", "O 164 (In4) 3.43 0.34 -0.17", "O 124 (In4) 3.51 0.32 0.37", "O 144 (In2Zn2) 3.54 0.40 -0.10", "O 172 (In4) 3.54 0.01 0.05", "O 125 (In4) 3.64 0.40 0.11", "O 154 (In3) 3.68 -0.36 0.04", "Zn 61 (4 O) 3.71 -0.24 0.19", "In 12 (6 O, was 5 O) 3.71 -0.43 -0.20", "O 96 (In4) 3.75 -0.38 -0.14", "In 24 (6 O) 3.91 -0.24 -0.01"]}, "initial-state_shifts_in_r²SCAN_of_the_cell's_101_O": {"mean_change_from_the_perfect_film_of_the_18_within_4_Å_eV": 0.07, "greatest_eV": {"here": 0.71, "at_the_same_sites_in_the_perfect_film": 0.65}, "number_over_+0.8_eV": {"here": 0, "at_the_same_sites_in_the_perfect_film": 0}}, "rough_addition_to_the_shifts_beside_the_defect_if_it_were_alone,_with_no_background_or_free_carriers,_as_a_point_charge_in_the_film's_calculated_static_permittivity_eV": -0.17, "mean_seconds_for_one_hole_on_16_vCPUs,_with_the_last_two_starting_from_r²SCAN's_orbitals": {"the start in PBEsol": 243, "r²SCAN": 370, "LAK": 434, "HSE06": 2221}, "run_times": ["r²SCAN ground state, with core levels and field gradients, in VASP, 2 runs (174 atoms): 717 to 980 s each on 16 vCPUs (AMD EPYC).", "single points with a core hole in r²SCAN, then LAK, then HSE06, in VASP, 3 runs (174 atoms): 2,730 to 3,836 s each on 16 vCPUs (AMD EPYC, Intel Xeon).", "LAK ground state, with core levels and field gradients, in VASP (174 atoms): 674 s on 16 vCPUs (Intel Xeon).", "HSE06 ground state, with core levels and field gradients, in VASP (174 atoms): 2,904 s on 16 vCPUs (AMD EPYC)."]}